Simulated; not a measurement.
{"formula": "Gd3Si2O6Cl5", "space_group": "C2/m", "property": "relaxed structure and formation energy", "method": {"name": "r²SCAN", "program": "dft", "known_error": "On oxides and halides in our tests, it missed measured formation enthalpies by 0.07 eV per atom and volumes by 1% on average. Its competing phases and elements may have used one too. Put on one zero, their energies agreed within 0.13 meV per atom in nine of ten, but about one magnetic run in fifty ended in another state."}, "notes": ["A learned potential took the relaxation's first steps, and DFT finished it. No distortion of lower symmetry was looked for, except any that an order of spins or orbitals brings, so the crystal may be unstable against one.", "The hull is built from a list of measured and predicted phases of these elements, in the same method. Most of those were relaxed by a learned potential and then loosely by DFT, which in a few left the potential's cell as it was.", "A label such as Gd1 counts that element's sites, in the structure's order.", "Our list of phases has no other structure of this formula, so none was compared.", "The gap in r²SCAN is typically 20 to 30% too narrow, by our tests.", "r²SCAN can choose the wrong magnetic order, or give one to a crystal that really has none."], "caution": "Some of these results are doubtful; see the notes after them.", "structure": {"cell": {"a": 10.616, "b": 10.496, "c": 11.79, "beta": 103.16}, "sites": [["Gd", "4e", 0.25, 0.25, 0], ["Gd", "8j", 0.1667, 0.2484, 0.669], ["Si", "8j", 0.0361, 0.1447, 0.1429], ["O", "4g", 0, 0.1434, 0], ["O", "4i", 0.0473, 0, 0.1905], ["O", "8j", 0.0865, 0.2173, 0.8281], ["O", "8j", 0.1738, 0.2163, 0.1719], ["Cl", "4i", 0.2268, 0, 0.6678], ["Cl", "4i", 0.3142, 0, 0.0034], ["Cl", "4i", 0.3799, 0, 0.3576], ["Cl", "8j", 0.1058, 0.2159, 0.4202]], "relaxed_in": "r²SCAN", "before_relaxation": {"source": "a calculated one from the Materials Project", "space_group": "C2/m", "cell": {"a": 10.722, "b": 10.553, "c": 11.875, "beta": 103.07}, "sites": [["Gd", "4e", 0.25, 0.25, 0], ["Gd", "8j", 0.1677, 0.2488, 0.669], ["Si", "8j", 0.0356, 0.1452, 0.143], ["O", "4g", 0, 0.1451, 0], ["O", "4i", 0.0466, 0, 0.1906], ["O", "8j", 0.0875, 0.2171, 0.8278], ["O", "8j", 0.1737, 0.2163, 0.172], ["Cl", "4i", 0.2229, 0, 0.6631], ["Cl", "4i", 0.3157, 0, 0.004], ["Cl", "4i", 0.3791, 0, 0.3561], ["Cl", "8j", 0.1052, 0.2206, 0.4206]]}}, "values": {"formation_energy_eV_per_atom": -3.051, "energy_above_hull_meV_per_atom": 2, "cohesive_energy_eV_per_atom": 5.86, "band_gap_eV": 4.16, "gap_is_direct": false, "least_direct_gap_eV": 4.17, "density_g_per_cm3": 4.16, "volume_Å3_per_atom": 19.99, "magnetic_order": "antiferromagnetic", "kind_of_order_is_decided_in_this_method": false, "net_moment_μB_per_formula_unit": 0.0, "dimensions_of_bonding": 3, "is_polar": false, "nearest_neighbours_Å": {"Si–O": 1.61, "Gd–O": 2.25, "Gd–Cl": 2.68}, "neighbours": {"Gd1": "6 O (4 at 2.37 and 2 at 2.88 Å) and 2 Cl at 2.71 Å [distorted GdO₆Cl₂ hexagonal bipyramid]", "Gd2": "2 O at 2.25 Å (72° apart) and 5 Cl at 2.68 to 2.88 Å [GdO₂Cl₅ pentagonal bipyramid]", "Si": "4 O (3 at 1.61 and 1 at 1.64 Å) [SiO₄ tetrahedron, angles 102 to 118°]", "O1": "2 Si at 1.64 Å (179° apart) and 2 Gd at 2.88 Å", "O2": "2 Si at 1.61 Å (140° apart)", "O3 and O4": "1 Si at 1.61 Å and 2 Gd at 2.25 to 2.37 Å", "Cl1, Cl2 and Cl3": "2 Gd at 2.68 to 2.71 Å (151 to 158° apart)", "Cl4": "3 Gd (1 at 2.86, 1 at 2.87 and 1 at 2.88 Å)"}, "shortest_distances_of_other_pairs_Å": {"Si–Si": 3.04, "Gd–Si": 3.31, "Gd–Gd": 3.8}, "lowest_mixture_of_other_formulas": [{"formula": "Gd3Si2O8Cl", "space_group": "Pnma", "share_of_atoms": 0.438, "formation_energy_eV_per_atom": -3.452, "structure_is_by_analogy": true}, {"formula": "GdCl3", "space_group": "P6_3/m", "share_of_atoms": 0.375, "formation_energy_eV_per_atom": -2.603, "structure_is_from": "the Materials Project"}, {"formula": "SiO2", "space_group": "P3_221", "share_of_atoms": 0.188, "formation_energy_eV_per_atom": -3.021, "structure_is_from": "the Materials Project"}], "energy_above_that_mixture_meV_per_atom": 2}, "notes_on_the_results": {"notes": ["Its formula gives only the ratio of its atoms. Judged by their distances, some form Si4O12 groups.", "The lowest orders that were compared lie within 1 meV per magnetic atom of each other, so in this method the crystal would order only below about 10 K, if at all, unless other pairs of spins couple more strongly.", "Through its 6 O and 2 Cl, Gd1 shares edges with 2 Gd and 4 Si, and corners with 4 Gd. Through its 2 O and 5 Cl, Gd2 shares edges with 3 Gd, and corners with 4 Gd and 2 Si. Through its 4 O, Si shares edges with 2 Gd, and corners with 2 Gd and 2 Si (Si–O–Si 140 to 179°).", "The formation energy is relative to ferromagnetic hcp Gd, diamond Si, O₂ molecules and Cl₂ molecules.", "The relaxed crystal is itself among the listed phases, one from the Materials Project, and the Materials Project or the COD lists a sample in its space group.", "The magnetic order is undecided, since the lowest states are too close to rank with confidence.", "The band gap is indirect, from Γ to the zone-boundary point k = (0.5, 0.5, 0). The least direct gap lies at Γ. Here k is in the reciprocal axes of the conventional cell."]}, "run_times": {"relaxation_and_ground_state": ["The learned potential PET-OMat, first guess at the structure, which DFT may not use (32 atoms): 10 s on 4 vCPUs (AMD EPYC).", "r²SCAN single point, 33 runs (spin-polarised): from 12 s (32 atoms, 18 k-points, light settings) to 1.7 min (32 atoms, 72 k-points) on 16 vCPUs (AMD EPYC), summing to 14 min.", "r²SCAN relaxation (32 atoms, 18 k-points, spin-polarised, 5 steps): 33 s on 16 vCPUs (AMD EPYC).", "r²SCAN single point with band energies, 2 runs (32 atoms, 72 k-points, spin-polarised): 58 s (bands at 21 k-points) and 95 s (bands at 84 k-points) on 16 vCPUs (AMD EPYC).", "Together these used 4.5 vCPU-hours."]}}